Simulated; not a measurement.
{"property": "migration barrier of a dopant or an impurity", "host": "Sc2O3", "host_structure": "bixbyite", "guest": "Pt", "defect": "interstitial Pt", "charge": 2, "unpaired_electrons": 0, "choice_of_charge": "A rough first look in r²SCAN tried the charges +2, +1 and 0. This one was taken as the lowest of those over part of the gap. It needn't be the stable one at a given Fermi level.", "definition": "The highest point of the lowest path that was found on which the guest can travel without end in at least one direction, counted from the defect's lowest form (a form is a relaxed local minimum), at a fixed charge and spin. As for diffusion in equilibrium, the path needn't pass through that form, though a guest that starts there has to get out of it first. The guest may take a host atom's site while that atom stays beside it (within 3.3 Å for the lowest form, unless the path has a lower one, and about 4.7 Å on the way, or 0.3 Å more in the larger cell). It leaves out the energy to form the defect, and any trapping at others.", "method": "Plane-wave PAW DFT in our DFT code, on the host's r²SCAN lattice, with the supercell fixed and all atoms free. Forms were relaxed from many starts and joined by climbing-image elastic bands, in r²SCAN at 420 eV, in 80 sites with one mean-value k-point. The search then went on from its low forms and hops in 320 sites with the Γ point. In all it took 212 relaxations and 169 bands in r²SCAN. r²SCAN's barrier is from single points on the deciding structures, at 520 eV with one mean-value k-point. HSE06's adds to each of those the change from r²SCAN to HSE06 in the 80-site cell, where both relaxed the forms and the bands. HSE06 had no search of its own. The barrier has no spin polarisation. Single points at 420 eV, with the searches' k-points, then tested the lowest form and the highest saddle against r²SCAN's triplet and, if that lay under 2.5 eV above, against a start with opposite spins. Warnings about magnetism can come from those. A charged cell has a uniform background, and no correction, which would nearly cancel in a barrier. There is no zero-point, thermal, spin–orbit or added dispersion term.", "known_errors": "Against measured barriers of interstitials, r²SCAN missed 13 in covalent semiconductors, mostly silicon, by 0.11 eV on average (at worst 0.75 too low); 5 of H, Li and He in TiO₂, SnO₂ and In₂O₃ by 0.42 eV on average (at worst 1.15 too low); and 10 loosely measured ones, most in nitrides, by 0.43 eV on average (at worst 1.15 too low). HSE06 did about as well. None was of a halogen or in HfO₂, ZrO₂ or Al₂O₃, and a measured barrier can include trapping or be along a harder direction. The search can miss a lower form or path. A second one, with other random starts and twice the effort, moved 3 of 97 barriers by over 0.1 eV. VASP, on the same structures, came within 0.02 eV of 18 r²SCAN barriers of closed-shell defects in hosts with a gap, on average, and 0.11 at worst.", "migration_barrier_eV": {"r2SCAN": 1.33, "HSE06": 1.28}, "r2SCAN_barrier_is_for_travel": "in all three dimensions", "directions": {"about": "These are r²SCAN's as relaxed, and those by extent count from form A. Directions and planes are in the conventional cell, and stand for their equivalents, which together may span more dimensions than one path does. All but the lowest had a lighter search, and so are upper bounds.", "r2SCAN_barriers_by_extent_of_travel_eV": {"in all three dimensions": 1.33}}, "path": {"about": "Structures and energies here are r²SCAN's as relaxed, before the final single points, and energies count from form A. A letter stands for all of a form's copies by symmetry, and a hop may be taken either way. Up to five of the lowest forms are listed, with those on the path. Other atoms than those named may lie well off their sites.", "forms": {"A": {"r2SCAN_energy_eV": 0.0, "is": "Pt between the sites. Nearest to the guest are 4 O at 2.02 to 2.11 Å and 1 O at 2.50 Å."}, "B": {"r2SCAN_energy_eV": 0.06, "is": "Pt 0.9 Å from a site of Sc, with a displaced Sc atom 2.6 Å from it. Nearest to the guest are 4 O at 2.00 to 2.05 Å."}, "C": {"r2SCAN_energy_eV": 0.12, "is": "Pt between the sites. Nearest to the guest are 4 O at 1.95 to 2.05 Å."}, "D": {"r2SCAN_energy_eV": 0.14, "is": "Pt between the sites. Nearest to the guest are 4 O at 1.94 to 2.06 Å."}, "E": {"r2SCAN_energy_eV": 0.17, "is": "Pt between the sites. Nearest to the guest are 4 O at 2.04 Å and 2 O at 2.50 to 2.51 Å."}, "F": {"r2SCAN_energy_eV": 0.43, "is": "Pt between the sites. Nearest to the guest are 4 O at 1.99 to 2.08 Å."}, "G": {"r2SCAN_energy_eV": 1.26, "is": "Pt between the sites. Nearest to the guest are 2 O at 1.94 Å and 2 O at 2.15 Å."}}, "hops": [{"hop": 1, "between": ["A", "F"], "largest_moves": "Pt by 0.7 Å and Sc by 0.6 Å", "r2SCAN_energies_along_it_eV": [0.0, 0.19, 0.52, 0.45, 0.43]}, {"hop": 2, "between": ["C", "F"], "largest_moves": "Pt by 0.9 Å", "r2SCAN_energies_along_it_eV": [0.12, 0.23, 0.84, 0.56, 0.43]}, {"hop": 3, "between": ["G", "C"], "largest_moves": "Pt by 0.7 Å, O by 0.6 Å and Sc by 0.5 Å", "r2SCAN_energies_along_it_eV": [1.26, 1.33, 0.77, 0.21, 0.12], "is_the_highest": true}, {"hop": 4, "between": ["A", "A"], "largest_moves": "O by 0.7 Å and O by 0.5 Å", "r2SCAN_energies_along_it_eV": [0.0, 0.17, 0.65, 0.18, 0.0]}], "a_sequence_of_hops_that_repeats": [1, 2, 3, 3, 2, 1, 4], "at_the_highest_saddle": "Nearest to the guest are 3 O at 1.94 to 2.11 Å and 2 O at 2.35 to 2.39 Å."}, "other_spins_with_energies_over_this_lowest_form": [{"unpaired_electrons": 2, "lowest_form_eV": {"r2SCAN_in_the_smaller_cell": 0.34}, "top_of_its_path_eV": {"r2SCAN_in_the_smaller_cell": 2.12}}], "r2SCAN_as_relaxed_by_sites_in_the_supercell_eV": {"80": 1.26, "320": 1.33, "80, for the larger cell's form and saddle": 1.13}, "structures": {"about": "The cells are the host's r²SCAN ones. The atoms are those within 4.5 Å of the guest, in Å from it, as r²SCAN relaxed them. The saddle needn't lie beside the lowest form.", "space_group": "Ia-3 (206)", "conventional_cell_ang": [[9.835, 0.0, 0.0], [0.0, 9.835, 0.0], [0.0, 0.0, 9.835]], "supercell_ang": [[-9.835, 9.835, 9.835], [9.835, -9.835, 9.835], [9.835, 9.835, -9.835]], "lowest_form": ["Pt 0.00 0.00 0.00", "O -2.01 0.16 -0.03", "O -0.22 0.08 -2.03", "O 0.08 0.14 2.07", "O 2.10 -0.18 0.04", "O 0.45 -2.46 -0.07", "Sc -1.22 1.92 -1.14", "Sc -1.40 -1.42 1.62", "Sc 1.42 -1.42 -1.63", "O 0.18 2.61 0.52", "Sc 1.72 1.48 1.40", "O -2.43 -2.61 0.39", "O 2.46 0.15 -2.66", "O 0.23 2.84 -2.26", "Sc -1.10 -3.36 -1.13", "O -2.61 -0.21 2.67", "O -0.20 -2.53 2.77", "O 2.83 2.48 -0.03", "O 0.15 -2.60 -2.72", "Sc -3.28 1.35 1.36", "O -2.57 2.87 0.06", "Sc 1.32 -1.20 3.43", "O 2.77 0.16 2.72", "Sc -3.63 -1.21 -0.79", "Sc 0.97 1.31 -3.56", "Sc -1.19 -1.21 -3.59", "O -2.52 -2.14 -2.27", "Sc 3.72 0.96 -1.16", "Sc 1.00 -3.75 1.35", "Sc 1.31 3.84 -0.74", "Sc -1.21 0.98 3.83", "Sc 3.74 -1.20 1.36", "O 2.47 -2.58 2.28", "O -2.11 2.48 2.73", "Sc -1.17 3.86 1.38", "O -2.47 2.41 -2.67", "O 2.92 -2.56 -2.28"], "highest_saddle": ["Pt 0.00 0.00 0.00", "O -1.35 -0.68 -1.21", "O -1.25 1.15 0.95", "O 1.34 -1.21 -1.10", "O 1.44 1.44 1.17", "O 1.24 -1.19 1.66", "O 1.24 1.44 -1.63", "Sc 2.58 0.15 -0.01", "Sc 0.27 -2.61 0.15", "Sc 0.18 -0.10 -2.68", "Sc 0.20 0.40 2.67", "Sc 0.23 2.74 -0.12", "Sc -2.89 0.15 -0.02", "O -1.21 -3.30 1.32", "O -0.80 -1.06 3.59", "O -3.38 -1.40 1.29", "O -0.75 -3.56 -1.36", "Sc -2.32 -2.34 -2.16", "O -0.80 1.34 -3.62", "O -1.21 3.53 -1.32", "O -3.42 1.68 -1.32", "Sc -2.31 2.61 2.12", "O 3.89 -0.96 0.97", "O -1.22 -1.38 -3.70", "O -0.74 3.85 1.35", "O -1.21 1.63 3.64", "O 3.90 1.23 -0.99", "Sc 2.71 -2.40 2.22", "O 1.50 -3.85 1.04", "O -3.89 -1.06 -1.41", "O -3.87 1.33 1.40", "Sc -2.31 -2.33 2.82", "O 1.49 -0.95 -3.99", "Sc 2.70 2.66 -2.22", "O 1.48 4.06 -0.99", "O 1.48 1.21 4.00", "Sc -2.32 2.59 -2.84"]}, "warnings_in_any_run_including_those_set_aside": {"cutoff_below_recommended": "The cutoff of 420 eV is below the recommended 500 eV.", "changed_orbitals": "An atom's p, d or f electrons moved to other orbitals or atoms between two SCF runs.", "neb_electronic_states": "The barrier may be based on energies from two different electronic states.", "neb_end_point": "The last end point is at least 1.588 eV higher than another geometry on the same side of the energy maximum, so the barrier from this end point is underestimated.", "changed_spin": "The magnetic moment of an atom or the cell changed by 0.2 Bohr magnetons between two SCF runs.", "lost_moment": "An atom or the cell lost its initial magnetic moment.", "barrier_in_doubt": "The path is highest at an end point, so it has no barrier, to the accuracy of force_tolerance."}, "run_times": ["a first look at one charge, with several r²SCAN relaxations side by side, in our DFT code (81 atoms): 233 s on 16 vCPUs (AMD EPYC).", "a stretch of the search, which is many r²SCAN relaxations and elastic bands, in our DFT code, 6 runs (81 to 321 atoms): 2,311 to 7,102 s each on 16 vCPUs (AMD EPYC).", "r²SCAN single point, in our DFT code, 6 runs (81 atoms): 11 to 24 s each on 16 vCPUs (AMD EPYC).", "r²SCAN single point, at the higher cutoff and on the finer mesh, in our DFT code, 4 runs (321 atoms): 133 to 156 s each on 16 vCPUs (AMD EPYC).", "relaxations in r²SCAN and then in HSE06, in our DFT code, 3 runs (81 atoms): 60 to 102 s each on 16 vCPUs (AMD EPYC).", "elastic bands in r²SCAN and then in HSE06, with their ends' relaxations, in our DFT code (81 atoms): 291 s on 16 vCPUs (AMD EPYC).", "HSE06 single point, in our DFT code (81 atoms): 67 s on 16 vCPUs (AMD EPYC).", "r²SCAN single points that test a closed shell against spin-polarised states, in our DFT code (321 atoms): 549 s on 16 vCPUs (AMD EPYC).", "r²SCAN and HSE06 single points that test a closed shell against spin-polarised states, in our DFT code, 2 runs (81 atoms): 287 to 426 s each on 16 vCPUs (AMD EPYC)."]}